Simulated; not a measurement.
{"formula": "Y2Bi2O7", "space_group": "P2_1", "property": "spin–orbit splittings at the band edges", "method": {"name": "r²SCAN with spin–orbit coupling", "program": "dft", "known_error": "In our tests on 11 semiconductors with no atom heavier than tellurium, r²SCAN's split-off energies were typically 5% under the measured ones (in Carrier and Wei, arXiv:cond-mat/0403409), while its gaps are usually too narrow, and its spin splittings have had only one test against measurement (Sakano et al., arXiv:1205.3005)."}, "notes": ["The bands, and so the gap, were made self-consistent with spin–orbit coupling, with no atom moved.", "Coordinates of k are in the reciprocal axes of the conventional cell.", "The remaining notes are on the crystal's structure and ground state.", "The gap in r²SCAN is typically 20 to 30% too narrow, by our tests."], "values": {"r²SCAN_gap_without_the_coupling_eV": 1.63, "r²SCAN_gap_with_the_coupling_eV": 1.65, "valence_top_at": "near k = (0.25, 0, 0.04)", "conduction_bottom_at": "near k = (0.08, 0, −0.25)", "valence_spin_splitting_meV": 3, "conduction_spin_splitting_meV": 5}, "structure": {"cell": {"a": 8.407, "b": 5.556, "c": 13.847, "beta": 98.23}, "sites": [["Y", "2a", 0.1226, 0, 0.0432], ["Y", "2a", 0.2721, 0.4428, 0.8702], ["Y", "2a", 0.3116, 0.8717, 0.6494], ["Y", "2a", 0.3209, 0.4459, 0.4519], ["Bi", "2a", 0.0061, 0.931, 0.7918], ["Bi", "2a", 0.0081, 0.4243, 0.5993], ["Bi", "2a", 0.3529, 0.9379, 0.2923], ["Bi", "2a", 0.4294, 0.4512, 0.154], ["O", "2a", 0.0499, 0.2257, 0.9053], ["O", "2a", 0.1023, 0.7177, 0.9246], ["O", "2a", 0.1195, 0.7049, 0.522], ["O", "2a", 0.141, 0.6971, 0.33], ["O", "2a", 0.1439, 0.5886, 0.7219], ["O", "2a", 0.1635, 0.1692, 0.3759], ["O", "2a", 0.2127, 0.2267, 0.5837], ["O", "2a", 0.2118, 0.2551, 0.1756], ["O", "2a", 0.3096, 0.7795, 0.1411], ["O", "2a", 0.3329, 0.0815, 0.8129], ["O", "2a", 0.3792, 0.3149, 0.0172], ["O", "2a", 0.4404, 0.5465, 0.3123], ["O", "2a", 0.4527, 0.6426, 0.7853], ["O", "2a", 0.4648, 0.7017, 0.5518]], "relaxed_in": "r²SCAN", "starting_structure": "a calculated one from the Alexandria database"}, "ground_state": {"method": "r²SCAN", "program": "dft", "energy_above_hull_meV_per_atom": 76, "magnetic_order": "none"}, "notes_on_the_results": {"notes": ["Without the coupling, neither edge is a threefold level that lies clear of the other bands, so no split-off energy is given.", "Spins at the valence edge: the band's two branches lie 2.6 meV apart. The edge lies 0.187 Å⁻¹ from the zone-boundary point k = (0.5, 0, 0), where time reversal makes them meet, and 27 meV higher than the band there. That is more than the splitting, so the edge has been moved by something else, and no linear coefficient describes it. Close to that point the band's branches part by 2αk, with α of 0.05 eV Å roughly along [1 0 0] and next to nothing across it, which doesn't count as the edge's.", "Spins at the conduction edge: the band's two branches lie 5.0 meV apart. The edge lies 0.123 Å⁻¹ from Γ, where time reversal makes them meet, and 3.0 meV lower than the band there. Near Γ they part by 2αk, with α of 0.05 eV Å along [0 1 0], under 0.05 roughly along [2 0 −1], and next to nothing at right angles to both. But the edge lies in a direction in which they part far less, so it has been moved by something else, and no linear coefficient describes it."]}, "run_times": {"this_property": ["r²SCAN+SOC single point with band energies (44 atoms, 18 k-points, with a search for the band edges over many further k-points): 7.3 min on 16 vCPUs (AMD EPYC)."]}}